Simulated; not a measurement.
{"formula": "La6AlGe2", "space_group": "Immm", "property": "plasma frequency and Fermi velocity", "method": {"name": "r²SCAN", "program": "The DFT code and BoltzTraP2 26.3.1", "known_error": "In our tests on 28 metals, its plasma frequencies missed the measured ones by 13% in the median and were mostly too high, most of all in the magnets Fe and FeSn, at 1.7 and 2.6 times the measured."}, "notes": ["BoltzTraP2 interpolated the bands from 439 irreducible k-points. The sums over the Fermi surface are at 300 K, without spin–orbit coupling. The plasma frequency is Drude's, unscreened. All electrons are taken to have one mean free path λ, which isn't calculated. Correlations that make electrons heavier are left out.", "These are the figures of the magnetic order that is given, and can change much with that order."], "caution": "The crystal's structure or ground state is in some doubt; see the notes after the results.", "structure": {"cell": {"a": 10.027, "b": 10.543, "c": 10.639}, "sites": [["La", "8l", 0, 0.1974, 0.2532], ["La", "8m", 0.2902, 0, 0.3284], ["La", "8n", 0.2688, 0.1767, 0], ["Al", "2a", 0, 0, 0], ["Al", "2c", 0.5, 0.5, 0], ["Ge", "4g", 0, 0.3587, 0], ["Ge", "4j", 0.5, 0, 0.117]], "relaxed_in": "r²SCAN", "starting_structure": "a calculated one from the Alexandria database"}, "values": {"plasma_frequency_eV": 1.51, "rms_fermi_velocity_1e5_m_per_s": 2.15, "resistivity_times_mean_free_path_1e-16_ohm_m2": 50.9, "lowest_plasma_frequency_eV": 1.1, "highest_plasma_frequency_eV": 1.89, "resistivity_times_mean_free_path_along_best_axis_1e-16_ohm_m2": 35.5, "resistivity_times_mean_free_path_along_worst_axis_1e-16_ohm_m2": 88.9, "spin_polarisation_of_current_percent": -7}, "ground_state": {"method": "r²SCAN", "program": "dft", "energy_above_hull_meV_per_atom": 59, "magnetic_order": "ferromagnetic", "kind_of_order_is_decided_in_this_method": false}, "notes_on_the_results": {"notes": ["The plasma frequency is 1.89 eV along b, 1.43 along c and 1.10 along a, with a root mean square of 1.51.", "The resistivity times λ is 35.5 × 10⁻¹⁶ Ω m² along b, 51.3 along c and 88.9 along a, with a harmonic mean of 50.9.", "The mean plasma frequency is 1.03 eV for the majority spin and 1.10 eV for the minority spin, which add in squares. In these sums the two spins have 0.31 and 0.27 states per eV and atom, with root-mean-square velocities of 2.01 and 2.30 × 10⁵ m/s. With one relaxation time, the current's spin polarisation is 7%, in favour of the minority spin.", "The remaining notes are on the crystal's structure and ground state.", "The magnetic order is undecided, since the lowest states are too close to rank with confidence. DFT often gives a metal weak moments that the real one lacks, so this one's may not be real."]}, "run_times": {"this_property": ["r²SCAN single point with band energies, 7 runs (18 atoms, 192 k-points, spin-polarised): from 52 s (bands at 27 k-points) to 4.6 min (bands at 320 k-points) on 16 vCPUs, summing to 21 min.", "BoltzTraP2, band interpolation and Boltzmann transport, 4 runs (18 atoms): from 3 s (21 bands, 27 irreducible k-points) to 6 s (24 bands, 439 irreducible k-points) on 4 vCPUs (Intel Xeon), summing to 18 s.", "Together these used 5.7 vCPU-hours."]}}